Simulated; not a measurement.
{"formula": "Ba2AuSn", "space_group": "P2_1/m", "property": "Mössbauer parameters", "of": {"nucleus": "119Sn"}, "method": {"name": "r²SCAN", "program": "dft", "known_error": "In our tests its isomer shifts missed 27 measured ones by 0.12 mm/s on average, and its splittings were typically a quarter off, and too large for tin(II)."}, "notes": ["The parameters are for atoms at rest. Velocities are for the γ ray of 23.87 keV. The splitting has the sign of eQVzz, for the excited level's tabulated quadrupole moment Q of −132 mb (Stone, IAEA, INDC(NDS)-0833, 2021).", "The isomer shift is against CaSnO₃ or SnO₂, from the density at the nucleus by a straight line that is fitted to the measured shifts of 27 sites. How well it ranks similar crystals hasn't been tested.", "Spin–orbit coupling is left out, which can move the gradients at and beside Au and Sn. In our tests it moved some heavy elements' by next to nothing, and Bi's in Bi₂Se₃ by over half."], "structure": {"cell": {"a": 6.647, "b": 4.956, "c": 9.576, "beta": 109.25}, "sites": [["Ba", "2e", 0.1989, 0.25, 0.4235], ["Ba", "2e", 0.7205, 0.25, 0.9369], ["Au", "2e", 0.176, 0.25, 0.7811], ["Sn", "2e", 0.6378, 0.25, 0.2829]], "relaxed_in": "r²SCAN", "starting_structure": "a calculated one from the Alexandria database"}, "values": {"sites": {"Sn": {"isomer_shift_mm_per_s": 1.99, "quadrupole_splitting_mm_per_s": 1.02, "Vzz_1e21_V_per_m2": -12.3, "asymmetry": 0.13, "Vzz_axis": "at 90° to its shortest bond (to Au)"}}}, "ground_state": {"method": "r²SCAN", "program": "dft", "energy_above_hull_meV_per_atom": 73, "magnetic_order": "none"}, "notes_on_the_results": {"notes": ["By Löwdin's projections, Sn's valence shell holds 1.44 s and 3.20 p electrons, of which the p orbital along the axis of Vzz holds 1.15 electrons, and the two across it 1.02 each on average. These counts move charge from anions to cations, so they compare only between sites with like neighbours, and to about 0.03 electron. In our tests an imbalance of under 0.2 electron followed the gradient poorly. In a few test crystals an s electron was worth about +3.6 mm/s of shift, and a p electron −0.4."]}, "run_times": {"this_property": ["r²SCAN single point with electric field gradients, 2 runs (8 atoms): 14 s (630 k-points) and 39 s (1,296 k-points) on 16 vCPUs.", "r²SCAN single point (8 atoms, 288 k-points): 21 s on 16 vCPUs (Intel Xeon).", "Together these used 20 vCPU-minutes."]}}